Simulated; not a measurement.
{"formula": "Ni(NO3)3", "space_group": "Ima2", "property": "orbital make-up of the electronic states", "method": {"name": "r²SCAN+U (U = 2.4 eV on Ni), with Löwdin's projections of the states", "program": "our DFT code", "known_error": "In our tests on eleven compounds of Cr to Ni, VASP's U, which acts on other orbitals than our DFT code's, gave the d states 1 to 9 points more of the valence edge, in one made the lowest empty state another band's, and moved the d states' centre up by up to 0.4 eV and the anion's p down by up to 0.6 in the five where those were compared, while another choice of orbitals often changes a share by 10 to 60% of itself."}, "notes": ["Our DFT code projects the states on free atoms' orbitals, made orthogonal by Löwdin's method, and our own script averages over energy, so counts and shares are approximate.", "A shell's centre is the mean energy of the middle 80% of its filled states, over all its element's atoms, and its marks are the means around their 10% and 90% points. Its count includes its share of the bonds, so a formally empty shell has one too.", "What a shell has below the lowest energy that is counted, as in the 2s bands of N, O and F, is left out, so its count can be short.", "Energies are from the Fermi level, and states are counted down to −12 eV. A shell may have gaps between its marks, so its centre is a mean and needn't be a level. Weight in a distant band can pull a mark far out, and the centre too.", "The U lowers the filled states of the shell that it acts on and raises the empty ones, so these figures depend on its size.", "Densities of states are of both spins, and are converged to about 5%, except beside narrow peaks and in dips. Those at the Fermi level are averaged over about 0.1 eV, so beside a steep edge they take in its tail.", "The rest of the states lies in shells that aren't named, such as most elements' outer s, or in no orbital, as between the atoms. Most metals' empty p shells aren't projected on, so their neighbours' counts and shares take in part of that weight.", "The remaining notes are on the crystal's structure and ground state.", "r²SCAN+U can choose the wrong magnetic order, or give one to a crystal that really has none."], "caution": "The crystal's structure or ground state is in some doubt; see the notes after the results.", "values": {"filled_shells": {"Ni 3d": {"electrons_per_atom": 8.1, "centre_eV": -3.28, "lower_mark_eV": -5.6, "upper_mark_eV": -1.4}, "N 2p": {"electrons_per_atom": 1.8, "centre_eV": -8.05, "lower_mark_eV": -8.5, "upper_mark_eV": -7.4}, "O 2p": {"electrons_per_atom": 4.4, "centre_eV": -3.58, "lower_mark_eV": -8.8, "upper_mark_eV": -0.9}}, "states_at_the_fermi_level_per_eV_per_atom": 0.13, "mean_states_per_eV_per_atom_in_ranges_from_the_fermi_level": {"−1.5 to 0 eV": 0.53, "−0.3 to 0 eV": 0.14, "0 to 0.3 eV": 0.14, "0 to 1.5 eV": 0.051}, "shares_at_the_fermi_level_percent": {"O 2p": 88, "Ni 3d": 11, "the rest": 1}, "states_at_the_fermi_level_per_eV_per_atom_of_its_element": {"Ni 3d": 0.17, "N 2p": 0.001, "O 2p": 0.16}}, "structure": {"cell": {"a": 11.747, "b": 8.186, "c": 8.562}, "sites": [["Ni", "4a", 0, 0, 0], ["N", "4b", 0.25, 0.0018, 0.0025], ["N", "8c", 0.0023, 0.7234, 0.2304], ["O", "4b", 0.25, 0.6445, 0.515], ["O", "8c", 0.0449, 0.6445, 0.6807], ["O", "8c", 0.0471, 0.6792, 0.3593], ["O", "8c", 0.0711, 0.1472, 0.6645], ["O", "8c", 0.1598, 0.0878, 0.9957]], "relaxed_in": "r²SCAN+U (U = 2.4 eV on Ni)", "starting_structure": "a calculated one from the Alexandria database"}, "ground_state": {"method": "r²SCAN+U", "program": "our DFT code", "energy_above_hull_meV_per_atom": 51, "magnetic_order": "ferromagnetic"}, "notes_on_the_results": {"notes": ["Within 1.5 eV of the Fermi level the density of states, per eV and atom and averaged over about 0.1 eV, is highest (1.24) at −1.45 eV. It stays above half of that from −2.03 to −1.23 eV, which reaches beyond those 1.5 eV. Within 1.5 eV of the Fermi level it is lowest (0.000) at the upper end of that range.", "The remaining notes are on the crystal's structure and ground state.", "The crystal's relaxation began in space group Cc with 26 atoms in the primitive cell, and ended within 0.03 Å of the higher symmetry of space group Ima2.", "The electrons with a U may settle in several states, and this is the lowest that a search found in this cell.", "The crystal comes out as a metal with its U, which suits insulators: a U favours moments, and an order of charges or orbitals that would open a gap can be missed."]}, "run_times": {"this_property": ["Our DFT code, r²SCAN+U single point with density of states (26 atoms, 6×6×6 k-mesh, 11×11×11 k-mesh for the density of states, spin-polarised): 12 min on 16 vCPUs (AMD EPYC)."]}}